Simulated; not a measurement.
{"formula": "SnNb4Se8", "space_group": "C2/m", "property": "electric field gradients and quadrupole couplings", "method": {"name": "r²SCAN+rVV10", "program": "dft", "known_error": "In our tests on 74 crystals, 83 quadrupole couplings of various elements lay typically 10% from the measured ones, and within 25% four times in five, though small ones can be far off."}, "notes": ["The gradients are for atoms at rest. Vzz is the tensor's principal value of largest size. A coupling is the size of eQVzz/h, for the isotope's tabulated quadrupole moment Q (Stone, IAEA, INDC(NDS)-0833, 2021). A site's number counts its element's sites in the structure's order.", "Spin–orbit coupling is left out, which can move the gradients at and beside Sn. In our tests it moved some heavy elements' by next to nothing, and Bi's in Bi₂Se₃ by over half."], "caution": "Some of these results are doubtful; see the notes after them.", "values": {"sites": {"Sn": {"Vzz_1e21_V_per_m2": 1.72, "asymmetry": 0.45}, "Nb1": {"Vzz_1e21_V_per_m2": -3.88, "asymmetry": 0.47, "Vzz_axis": "at 57° to its shortest bond (to Se)", "isotope": "93Nb", "quadrupole_coupling_size_MHz": 30.0, "highest_NQR_line_MHz": 4.91}, "Nb2": {"Vzz_1e21_V_per_m2": -4.25, "asymmetry": 0.54, "Vzz_axis": "along a", "isotope": "93Nb", "quadrupole_coupling_size_MHz": 32.9, "highest_NQR_line_MHz": 5.35}, "Se1": {"Vzz_1e21_V_per_m2": 7.41, "asymmetry": 0.31}, "Se2": {"Vzz_1e21_V_per_m2": -3.86, "asymmetry": 0.32}, "Se3": {"Vzz_1e21_V_per_m2": -5.21, "asymmetry": 0.13}, "Se4": {"Vzz_1e21_V_per_m2": -7.31, "asymmetry": 1.0}}}, "structure": {"cell": {"a": 28.335, "b": 3.503, "c": 6.035, "beta": 102.27}, "sites": [["Sn", "2a", 0, 0, 0], ["Nb", "4i", 0.137, 0, 0.1265], ["Nb", "4i", 0.3631, 0, 0.3518], ["Se", "4i", 0.0752, 0, 0.7363], ["Se", "4i", 0.1969, 0, 0.8632], ["Se", "4i", 0.3053, 0, 0.6369], ["Se", "4i", 0.4221, 0, 0.7505]], "relaxed_in": "r²SCAN+rVV10", "starting_structure": "a calculated one, made by putting other elements into a structure from the Materials Project or the Crystallography Open Database and relaxing it with the learned potential PET-OMat"}, "ground_state": {"method": "r²SCAN+rVV10", "program": "dft", "energy_above_hull_meV_per_atom": 24, "magnetic_order": "none"}, "notes_on_the_results": {"notes": ["By Löwdin's projections, Nb1's d orbitals hold 4.18 electrons, and dxy + dx²−y² − (dxz + dyz)/2 − dz² is +0.01, with z along the axis of Vzz; Nb2's d orbitals hold 4.19 electrons, and dxy + dx²−y² − (dxz + dyz)/2 − dz² is +0.01, with z along the axis of Vzz. These counts move charge from anions to cations, so they compare only between sites with like neighbours, and to about 0.03 electron. A positive imbalance makes Vzz more positive, but uneven p orbitals, which aren't counted, often outweigh it.", "At Sn, Se1, Se2, Se3 and Se4, a coarser mesh of k-points may change the gradient by up to a quarter, or by 0.04 × 10²¹ V/m² where it is small.", "Where the asymmetry is near 1, Vzz's sign and axis say little."]}, "run_times": {"this_property": ["r²SCAN+rVV10 single point with electric field gradients, 2 runs (13 atoms): 22 s (320 k-points) and 31 s (648 k-points) on 16 vCPUs (AMD EPYC).", "r²SCAN+rVV10 single point (13 atoms, 320 k-points): 28 s on 16 vCPUs (AMD EPYC).", "Together these used 22 vCPU-minutes."]}}